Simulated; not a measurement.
{"formula": "Y3Mn2Ni7", "space_group": "R-3m", "property": "Bader charges", "method": {"name": "r²SCAN, with Bader's analysis of the density", "program": "our DFT code", "known_error": "In our tests on over 100 crystals, our DFT code's and VASP's mean charges of an element differed by 0.01 e in the median, and by about 0.3 e at most, in perchlorates, where our DFT code's match a calculation with all the electrons."}, "notes": ["Sites are numbered by element in the order of the structure's list, and are given only where an element's atoms differ by 0.05 e or more.", "A Bader charge is not an oxidation state: in a salt it's usually smaller, and in an alloy it also counts how the atoms share the space.", "Our own script averages the atoms' charges, and gives any maximum of the density on a bond between two like atoms of a non-metal or metalloid to those atoms.", "Electrons between the atoms, as in an electride, count as an atom's unless the density has a maximum there.", "The remaining notes are on the crystal's structure and ground state.", "r²SCAN can give a metal moments that are too large, or that the real one lacks, and can choose the wrong order."], "values": {"mean_charges_e": {"Y": 1.56, "Mn": 0.23, "Ni": -0.73}, "charges_of_unlike_sites_e": {"Y1": 1.61, "Y2": 1.54, "Ni1": -0.67, "Ni2": -0.74}, "mean_basin_volumes_Å3": {"Y": 14.8, "Mn": 13.0, "Ni": 15.5}}, "structure": {"cell": {"a": 5.076, "c": 24.044}, "sites": [["Y", "3a", 0, 0, 0], ["Y", "6c", 0, 0, 0.1391], ["Mn", "6c", 0, 0, 0.3327], ["Ni", "3b", 0, 0, 0.5], ["Ni", "18h", 0.1657, 0.8343, 0.4159]], "relaxed_in": "r²SCAN", "starting_structure": "a calculated one from the Alexandria database"}, "ground_state": {"method": "r²SCAN", "program": "our DFT code", "energy_above_hull_meV_per_atom": 0, "magnetic_order": "antiferromagnetic"}, "run_times": {"this_property": ["Our DFT code, r²SCAN single point with Bader charges (24 atoms, 256 k-points, spin-polarised): 48 s on 16 vCPUs (AMD EPYC)."]}}